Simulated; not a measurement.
{"formula": "Sm2O2Te", "space_group": "I4/mmm", "property": "electronic permittivity and Born charges", "method": {"name": "HSE06 perturbation theory, with the ions held, on the structure from r²SCAN", "program": "our DFT code", "known_error": "In our tests of HSE06 on 19 crystals without moments, the electronic permittivity was typically 2% from the measured one, and at worst 35% too low, but no tested crystal had 4f in the core."}, "notes": ["The indices and the reflectance, at normal incidence, hold well below the gap and above the vibrations, and the polarisability is by Clausius and Mossotti's relation. A single permittivity is a mean over directions, and the single index and the reflectance follow from the mean electronic permittivity. The principal indices are listed lowest first, and the birefringence is their spread.", "Tensors have x along a and y in the plane of a and b, and a Born tensor is that of the atom at its site's listed position, with a row for each direction of the field.", "The structure's stability wasn't tested in HSE06.", "The values leave out spin–orbit coupling.", "The remaining notes are on the crystal's structure and ground state.", "Sm is calculated as trivalent, with its 4f electrons held in the core, so their moment and levels are left out. Its PAW file is pslibrary's, regenerated with an added f projector that was set by agreement with VASP.", "Sm's empty 4f level may really lie below the conduction band, and narrow the gap.", "The gap in r²SCAN is typically 20 to 30% too narrow, by our tests.", "The ground state's values with spin–orbit coupling are our DFT code's without it, plus the changes that VASP finds in r²SCAN, since our DFT code can't add it with our PAW files that hold 4f electrons in the core."], "structure": {"cell": {"a": 4.003, "c": 12.748}, "sites": [["Sm", "4e", 0, 0, 0.339], ["O", "4d", 0, 0.5, 0.25], ["Te", "2a", 0, 0, 0]], "relaxed_in": "r²SCAN", "starting_structure": "a measured one from the Crystallography Open Database"}, "values": {"electronic_permittivity": 6.11, "refractive_index": 2.47, "principal_refractive_indices": [2.287, 2.559, 2.559], "birefringence": 0.272, "reflectance_below_the_gap": 0.18, "electronic_polarisability_Å3_per_formula_unit": 15.4, "electronic_permittivity_tensor": [[6.55, 0, 0], [0, 6.55, 0], [0, 0, 5.23]], "born_charges_e": [{"site": "Sm", "mean": 4.22, "tensor": [[4.41, 0, 0], [0, 4.41, 0], [0, 0, 3.84]]}, {"site": "O", "mean": -2.97, "tensor": [[-3.0, 0, 0], [0, -3.0, 0], [0, 0, -2.9]]}, {"site": "Te", "mean": -2.5, "tensor": [[-2.8, 0, 0], [0, -2.8, 0], [0, 0, -1.88]]}]}, "ground_state": {"method": "r²SCAN", "program": "our DFT code", "energy_above_hull_meV_per_atom": 0, "magnetic_order_without_4f_moments": "none"}, "run_times": {"this_property": ["Our DFT code, HSE06 single point (5 atoms, 75 k-points): 24 s on 16 vCPUs (AMD EPYC).", "Our DFT code, HSE06 DFPT permittivity and Born charges with their ground state (5 atoms, 75 k-points, 144-point k-mesh for the field's response in a reduced basis, 1,512-point k-mesh for the sum of the electric susceptibility, 3×3×3 k-mesh for the exact exchange in that response): 5.9 min on 32 vCPUs (AMD EPYC).", "Together these used 3.2 vCPU-hours."]}}